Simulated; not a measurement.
{"formula": "Ag7Zn2InSb2", "space_group": "Cmmm", "property": "plasma frequency and Fermi velocity", "method": {"name": "r²SCAN", "program": "The DFT code and BoltzTraP2 26.3.1", "known_error": "In our tests on 28 metals, its plasma frequencies missed the measured ones by 13% in the median and were mostly too high, most of all in the magnets Fe and FeSn, at 1.7 and 2.6 times the measured."}, "notes": ["BoltzTraP2 interpolated the bands from 2800 irreducible k-points. The sums over the Fermi surface are at 300 K, without spin–orbit coupling. The plasma frequency is Drude's, unscreened. All electrons are taken to have one mean free path λ, which isn't calculated. Correlations that make electrons heavier are left out."], "structure": {"cell": {"a": 5.874, "b": 5.971, "c": 13.129}, "sites": [["Ag", "2a", 0, 0, 0], ["Ag", "4h", 0.2337, 0, 0.5], ["Ag", "8m", 0.25, 0.25, 0.161], ["Zn", "4k", 0, 0, 0.3181], ["In", "2b", 0.5, 0, 0], ["Sb", "4l", 0, 0.5, 0.3204]], "relaxed_in": "r²SCAN", "starting_structure": "a calculated one from the Alexandria database"}, "values": {"plasma_frequency_eV": 5.08, "rms_fermi_velocity_1e5_m_per_s": 8.34, "resistivity_times_mean_free_path_1e-16_ohm_m2": 16.8, "lowest_plasma_frequency_eV": 4.4, "highest_plasma_frequency_eV": 5.8, "resistivity_times_mean_free_path_along_best_axis_1e-16_ohm_m2": 13.4, "resistivity_times_mean_free_path_along_worst_axis_1e-16_ohm_m2": 21.0}, "ground_state": {"method": "r²SCAN", "program": "dft", "energy_above_hull_meV_per_atom": 119, "magnetic_order": "none"}, "notes_on_the_results": {"notes": ["The plasma frequency is 5.80 eV along a, 4.95 along b and 4.40 along c, with a root mean square of 5.08. On their own k-mesh, these sums have 0.27 states per eV and atom at the Fermi level.", "The resistivity times λ is 13.4 × 10⁻¹⁶ Ω m² along a, 17.6 along b and 21.0 along c, with a harmonic mean of 16.8."]}, "run_times": {"this_property": ["r²SCAN single point with band energies, 13 runs (12 atoms, 196 k-points): from 7 s (bands at 75 k-points) to 43 s (bands at 530 k-points) on 16 vCPUs, summing to 5.9 min.", "BoltzTraP2, band interpolation and Boltzmann transport, 5 runs (12 atoms, 7 bands): from 8 s (75 irreducible k-points) to 54 s (2,800 irreducible k-points) on 4 vCPUs (Intel Xeon), summing to 1.7 min.", "Together these used 1.7 vCPU-hours."]}}